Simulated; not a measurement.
{"defect": "a vacancy of Si", "place": "0.7 Å into the Si from interface 2, Si(111) under SiO₂", "stack": "SiO₂ on Si(111)", "series": ["the Si vacancy in a stack of SiO₂ on Si(111), by its depth at interface 2, Si(111) under SiO₂"], "model": "The clean cell has 273 atoms and is 11.5 × 13.3 Å in the plane. It repeats 18 Å of Si and 12 Å of amorphous SiO₂, with no vacuum. In the plane the Si has r²SCAN's lattice constant (a = 5.444 Å). The film is one small, fully bonded network of about 2.3 g/cm³, which stands in for the glass. The channel's atoms with one, two and three bonds to O number 10, 1 and 0 at interface 1, and 10, 0 and 0 at interface 2. The cell is one of 48 networks that were annealed by switching bonds under a model of springs, with six H atoms on chosen sorts of site. The learned potential PET-MAD relaxed the lowest, and r²SCAN chose among eight for a low energy, a clean gap, a small field in the channel and a usual density. The cell was aged until 47 anneals and pushes with PET-MAD proposed nothing that r²SCAN put 0.01 eV lower. r²SCAN then relaxed its atoms and its period. A real interface has many local structures, and this is only one.", "method": "Plane-wave PAW DFT in our DFT code, with waves that fade out about a cutoff of 510 eV and end at 561, the one k-point (¼, ¼, ¼) and 0.01 eV of Gaussian smearing. The meta-GGA r²SCAN and the screened hybrid HSE06 each relaxed all the atoms, at a fixed lattice. The learned potential PET-MAD, which knows no charge, relaxed 72 starts near this site and proposed 28 forms. Rough neutral single points, and then the relaxed states' orbitals, suggested which charges could be stable with the Fermi level between about -1.6 and 2.7 eV on HSE06's scale below. No charge past ±4 was tried, nor past ±2 in a cell that differs from the clean one only by an O atom or an added H. r²SCAN relaxed the likeliest forms, and some that were built by rule, with the charge +2, +1, 0, −1, −2, −3 or −4. In each charge that it held, it also relaxed any new form among the lowest two that another learned potential found from those forms and 32 or more distortions. That search had two rounds, whose starts and forms are counted together, repeats included. The second had more and other distortions, and handed up to twice as many forms to r²SCAN. HSE06 relaxed the lowest of them and further starts, with the charge +2, +1, 0, −1 or −2. Each charge's lowest state was then solved again, in every functional, with a free spin and a search for lower electronic states. A charge counts only if it stays at the defect. Its periodic images are removed by this study's own solution of Komsa and Pasquarello's model, with a Gaussian charge and a fitted dipole between layers of calculated permittivity, lined up at the far atoms. As a check, HSE06 relaxed each state again in a cell of twice the area, without that search. A layer's band edges are calculated apart, in the same functional on a k-mesh, and lined up by the potential at its inner atoms. They are the bulk material's, and lack a thin layer's confinement, though a monolayer's are those of the lone sheet. A crystal's have r²SCAN's shift from spin–orbit coupling, which nothing else has, and a glass's lie in the tails of its bands. No energy has vibrations or temperature.", "known_errors": "Against 10 measured levels of dangling bonds at Si and SiC under SiO₂, HSE06 was 0.58 eV off on average (28% of the gap). That failed our check, as it did no better between like cases than predicting no change. On Si its +1/0 levels were on average 0.31 eV too low (28%), and its 0/−1 levels 0.13 eV too high (12%). On SiC those of a C adatom over a second-layer C, which may not be the measured centre, were 2.01 eV too high (62%). Against 46 measured levels of main-group defects in bulk crystals, placed in the middle of such stacks' channels, HSE06 gave a value for 43, and was 0.13 eV off on average (7% of the gap). That missed our marks, but beat predicting no change between like cases. Against 24 measured levels of transition metals placed likewise, HSE06 was 0.18 eV off on average (13% of the gap). That passed our check. Against 9 measured levels in insulators, which are less surely assigned, HSE06 gave a value for 7, and was 0.54 eV off on average (8% of the insulator's calculated gap), mostly too low. That missed our marks, but beat predicting no change between like cases. Against 36 measured valence offsets at insulators, HSE06 was 0.73 eV off on average (36% of their size), mostly too low. That missed our marks, but beat predicting no change between like cases. HSE06's isotropic hyperfine couplings were a median of 22% from 9 measured ones. That missed our marks, but beat predicting no change between like cases. This stack's HSE06 barrier for holes from Si into amorphous SiO₂, as a mean over its interfaces, is 0.90 eV (20%) under the median of 4 laboratories' measurements. This stack's HSE06 barrier for electrons from the valence edge of Si into amorphous SiO₂, as a mean over its interfaces, is 0.34 eV (8%) under the median of 2 laboratories' measurements. A 4×4 k-mesh moved r²SCAN's formation energies of seven defects by up to 0.03 eV (about 1%) in a stack on Si that is 12 Å wide, and a Si vacancy's by 0.18 eV (about 5%) in one of 11 Å. The search for forms had one round unless the method says two, and it can miss a lower one, above all in a glass. After one round, a harder search put some charge over 0.1 eV lower in r²SCAN in 18 of 70 random defects, by 0.55 eV on average (19% of those formation energies) and up to 1.3. After two, a third round did so in 8 of 50 others, by 0.47 eV on average (23% of those formation energies) and up to 1.0. A state with fewer than two unpaired electrons had our DFT code's light search for lower electronic states, and its standard one lowered none of 180 such states. In 139 defects, VASP's r²SCAN levels on the same structures differed by 0.02 eV on average (0.8% of the first layer's HSE06 gap).", "notes": ["In r²SCAN the search found a lower electronic state for charge +2, whose energy is given without a relaxation of its own.", "In r²SCAN charge +2 lies 0.59 eV lower, by its relaxation alone, once the defect has moved to a site nearby, which isn't counted here.", "In HSE06's charge +2 a neighbouring O has moved into the vacant site and left its own, which makes another defect. So a level between such a charge and another joins two different defects.", "In charge +1 the atoms ended in different forms in HSE06 and r²SCAN, so part of their difference is one of structure.", "A cell of twice the area moves HSE06's energy of charge 0 by -0.18 eV, so the values aren't converged to better than that.", "At a level outside the gap of Si, one of the two charges would in time give its carrier to those bands. It stays at the defect here, since this thin cell's gap is wider or its own atoms hold it."], "conventions": "Edges, levels and orbitals count from each functional's own valence edge of Si, where that layer comes nearest to the defect. A formation energy has the Fermi level there, and exchanges atoms with Si. A solid element has its r²SCAN structure, a dense k-mesh, and no spin unless it's Cr, Mn, Fe, Co or Ni. Atoms keep their numbers in the clean stack. The near atoms' places count from the defect's centre, with z across the layers. Each is at its periodic image nearest that, so a bond may cross the cell's edge. An IAO charge is an atom's charge in our DFT code's intrinsic atomic orbitals. A distortion includes any shift of whole layers against each other, which so small a cell can exaggerate.", "the_site_in_the_clean_stack_in_HSE06": {"atoms": [{"atom": "Si4", "bonds_angstrom": ["O 1.645", "Si 2.346", "Si 2.352", "Si 2.364"], "bond_angles_degrees": [106.6, 107.5, 109.5, 109.8, 111.2, 112.2], "iao_charge": 0.59}], "distances_between_its_neighbours_angstrom": [3.23, 3.25, 3.35, 3.85, 3.86, 3.88]}, "band_edges_eV": {"HSE06": {"Si": {"valence": 0.0, "conduction": 1.13}, "amorphous SiO₂": {"valence": -3.65, "conduction": 3.83}}, "HISS": {"Si": {"valence": 0.0, "conduction": 1.41}, "amorphous SiO₂": {"valence": -4.15, "conduction": 4.39}}, "TASK": {"Si": {"valence": 0.0, "conduction": 1.0}, "amorphous SiO₂": {"valence": -3.4, "conduction": 5.1}}, "r²SCAN": {"Si": {"valence": 0.0, "conduction": 0.76}, "amorphous SiO₂": {"valence": -3.06, "conduction": 3.3}}, "G₀W₀ from HSE06, in the bulk crystal, on HSE06's scale, with no like correction to the defect's levels": {"known_error": "G₀W₀'s edges aren't shown to be better than the hybrids'. It has no vertex terms or vibrations, its gap of Si is 1.41 eV, or 26% over the 1.12 measured at room temperature, and a start from r²SCAN made seven crystals' gaps 6 to 15% narrower.", "Si": {"valence": -0.55, "conduction": 0.86}}}, "lowest held charges as the Fermi level rises through the gap of Si": {"HSE06": ["0", "−1"], "HISS": ["+1", "0", "−1"], "TASK": ["0", "−1"], "r²SCAN": ["0", "−1"]}, "charge_transition_levels": [{"charges": "+2/+1", "eV": {"HSE06": -0.74, "HISS": -0.57, "TASK": -1.22, "r²SCAN": -0.18}, "against Si": {"under the valence edge": ["HSE06", "HISS", "TASK", "r²SCAN"]}, "in_HSE06": {"both_charges_can_be_the_lowest": true, "mass_weighted_distortion_angstrom_root_u": 14.3, "note": "The two charges differ in their bonds, so the distortion and any relaxation energy include that rebonding, which may have a barrier.", "from the edges of Si, eV": {"over_valence": -0.74, "under_conduction": 1.86}, "from the edges of amorphous SiO₂, eV": {"over_valence": 2.91, "under_conduction": 4.56}, "at the fixed atoms of charge +2": {"vertical_level_eV": 0.11, "relaxation_energy_eV": 0.84}, "eV in a cell of twice the area": -0.86}}, {"charges": "+1/0", "eV": {"HSE06": -0.06, "HISS": 0.17, "TASK": -0.33, "r²SCAN": -1.13}, "against Si": {"under the valence edge": ["HSE06", "TASK", "r²SCAN"], "in the gap": ["HISS"]}, "in_HSE06": {"both_charges_can_be_the_lowest": true, "from the edges of Si, eV": {"over_valence": -0.06, "under_conduction": 1.19}, "from the edges of amorphous SiO₂, eV": {"over_valence": 3.59, "under_conduction": 3.89}, "at the fixed atoms of charge +1": {"vertical_level_eV": 0.21, "relaxation_energy_eV": 0.27}, "eV in a cell of twice the area": -0.2}}, {"charges": "0/−1", "eV": {"HSE06": 0.88, "HISS": 1.1, "TASK": 0.73, "r²SCAN": 0.66}, "against Si": {"in the gap": ["HSE06", "HISS", "TASK", "r²SCAN"]}, "in_HSE06": {"both_charges_can_be_the_lowest": true, "from the edges of Si, eV": {"over_valence": 0.88, "under_conduction": 0.24}, "from the edges of amorphous SiO₂, eV": {"over_valence": 4.53, "under_conduction": 2.94}, "at the fixed atoms of charge 0": {"vertical_level_eV": 1.06, "relaxation_energy_eV": 0.17}, "at the fixed atoms of charge −1": {"vertical_level_eV": 0.71, "relaxation_energy_eV": 0.18}, "eV in a cell of twice the area": 1.03}}, {"charges": "−1/−2", "eV": {"HSE06": 1.35, "HISS": 1.81, "TASK": 1.22, "r²SCAN": 1.11}, "against Si": {"over the conduction edge": ["HSE06", "HISS", "TASK", "r²SCAN"]}, "in_HSE06": {"both_charges_can_be_the_lowest": true, "note": "The two charges differ in their bonds, so the distortion and any relaxation energy include that rebonding, which may have a barrier.", "from the edges of Si, eV": {"over_valence": 1.35, "under_conduction": -0.22}, "from the edges of amorphous SiO₂, eV": {"over_valence": 4.99, "under_conduction": 2.48}, "at the fixed atoms of charge −2": {"vertical_level_eV": 1.01, "relaxation_energy_eV": 0.34}, "eV in a cell of twice the area": 1.34}}], "U = E(q+1) + E(q−1) − 2E(q), in eV, by q": {"+1": {"HSE06": 0.68, "HISS": 0.74, "TASK": 0.88, "r²SCAN": -0.95}, "0": {"HSE06": 0.95, "HISS": 0.94, "TASK": 1.06, "r²SCAN": 1.79}, "−1": {"HSE06": 0.46, "HISS": 0.7, "TASK": 0.49, "r²SCAN": 0.45}}, "charge_states": [{"charge": "+2", "formation_energy_eV": {"HSE06": 4.28, "HISS": 4.29, "r²SCAN": 4.59}, "in_HSE06": {"net_spin_moment_mu_B": 0, "atoms": [{"atom": "O227", "bonds_angstrom": {"Si13": 1.706, "Si23": 1.709}, "bond_angles_degrees": [137.5], "iao_charge": -0.88, "iao_charge_in_the_clean_stack": -0.91}, {"atom": "Si13", "bonds_angstrom": {"O227": 1.706, "Si25": 2.39, "Si6": 2.398, "Si2": 2.446}, "bond_angles_degrees": [100.0, 105.7, 108.2, 109.4, 111.1, 121.9], "iao_charge": 0.46, "iao_charge_in_the_clean_stack": -0.16}, {"atom": "Si23", "bonds_angstrom": {"O227": 1.709, "Si35": 2.365, "Si8": 2.377, "Si12": 2.456}, "bond_angles_degrees": [101.9, 103.9, 108.7, 108.8, 109.4, 123.4], "iao_charge": 0.48, "iao_charge_in_the_clean_stack": -0.12}, {"atom": "Si19", "bonds_angstrom": {"Si9": 2.311, "Si31": 2.312, "Si1": 2.34}, "bond_angles_degrees": [114.8, 116.8, 121.1], "iao_charge": 0.17, "iao_charge_in_the_clean_stack": -0.11}, {"atom": "Si168", "bonds_angstrom": {"O272": 1.55, "O254": 1.551, "O238": 1.556}, "bond_angles_degrees": [118.6, 118.7, 122.4], "iao_charge": 1.91, "iao_charge_in_the_clean_stack": 1.83}], "distances_across_the_defect_angstrom": {"O227–Si13": 1.71, "O227–Si23": 1.71, "Si13–Si23": 3.18, "O227–Si19": 3.31, "Si23–Si19": 4.1, "Si13–Si19": 4.11}, "new_bonds_angstrom": {"Si13–O227": 1.71, "Si23–O227": 1.71}, "broken_bonds_angstrom": {"Si168–O227": 4.33}, "largest_move_of_a_host_atom_angstrom": {"within 5 Å": 2.12, "beyond": 0.17}, "localised_orbitals": [{"eV": 0.08, "spin": "both", "filling": 0.0, "share_on_the_near_atoms": 0.64, "largest_shares": {"Si19": 0.39}}], "included_correction_for_periodic_images_eV": 0.33, "near_atoms_angstrom": {"O227": [-0.49, 0.27, 0.44], "Si13": [-0.15, 1.91, 0.78], "Si23": [-1.72, -0.86, 0.8], "Si19": [2.36, -1.33, 0.97], "Si2": [1.94, 2.97, 0.09], "Si12": [-1.72, -3.17, -0.04], "Si8": [-3.79, -0.04, -0.03], "Si6": [-1.91, 3.29, -0.12], "Si35": [-1.86, -1.11, 3.15], "Si25": [0.02, 2.17, 3.15], "O272": [1.98, 0.72, -3.24], "Si168": [0.52, 0.9, -3.73], "O262": [-1.62, -3.15, -1.69], "Si9": [1.98, -3.4, 0.02], "Si31": [1.98, -1.15, 3.25], "Si1": [3.99, 0.11, 0.13], "O238": [-0.19, 2.26, -3.46], "O254": [-0.22, -0.32, -4.34]}}, "change of HSE06's formation energy in a cell of twice the area, eV": 0.07, "higher_forms_without_the_electronic_search": {"r²SCAN": [{"eV_higher": 0.13, "net_spin_moment_mu_B": 0, "new_bonds_angstrom": {"Si13–O227": 1.72, "Si19–O227": 1.71}, "broken_bonds_angstrom": {"Si168–O227": 4.21}}, {"eV_higher": 0.25, "net_spin_moment_mu_B": 0, "new_bonds_angstrom": {"Si6–O227": 1.66, "Si13–O227": 1.67}, "broken_bonds_angstrom": {"Si6–Si13": 3.11, "Si168–O227": 3.88}}]}}, {"charge": "+1", "formation_energy_eV": {"HSE06": 3.54, "HISS": 3.72, "r²SCAN": 4.41}, "in_HSE06": {"net_spin_moment_mu_B": 1, "atoms": [{"atom": "O227", "bonds_angstrom": {"Si168": 1.665, "Si13": 1.708}, "bond_angles_degrees": [134.3], "iao_charge": -0.9, "iao_charge_in_the_clean_stack": -0.91}, {"atom": "Si13", "bonds_angstrom": {"O227": 1.708, "Si2": 2.369, "Si6": 2.377, "Si25": 2.608}, "bond_angles_degrees": [96.0, 101.5, 104.5, 105.0, 118.6, 132.7], "iao_charge": 0.47, "iao_charge_in_the_clean_stack": -0.16}, {"atom": "Si23", "bonds_angstrom": {"Si35": 2.319, "Si12": 2.328, "Si8": 2.345}, "bond_angles_degrees": [113.3, 113.7, 116.0], "iao_charge": -0.02, "iao_charge_in_the_clean_stack": -0.12}, {"atom": "Si19", "bonds_angstrom": {"Si9": 2.319, "Si31": 2.337, "Si1": 2.35}, "bond_angles_degrees": [112.3, 112.8, 122.8], "iao_charge": 0.07, "iao_charge_in_the_clean_stack": -0.11}], "distances_across_the_defect_angstrom": {"O227–Si13": 1.71, "O227–Si23": 3.54, "O227–Si19": 3.57, "Si13–Si23": 4.03, "Si13–Si19": 4.09, "Si23–Si19": 4.33}, "new_bonds_angstrom": {"Si13–O227": 1.71}, "largest_move_of_a_host_atom_angstrom": {"within 5 Å": 1.08, "beyond": 0.77}, "hirshfeld_spins": {"Si23": 0.37, "Si19": 0.22}, "hyperfine_couplings_MHz": [{"atom": "Si23", "isotope": "Si-29", "isotropic": -114.8, "principal_values": [-209.0, -69.3, -66.0]}, {"atom": "Si19", "isotope": "Si-29", "isotropic": -59.5, "principal_values": [-114.9, -32.7, -30.8]}, {"atom": "O227", "isotope": "O-17", "isotropic": -26.4, "principal_values": [-29.5, -25.4, -24.2]}, {"atom": "Si46", "isotope": "Si-29", "isotropic": -19.5, "principal_values": [-26.1, -16.4, -15.9]}], "localised_orbitals": [{"eV": 0.22, "spin": "down", "filling": 0.0, "share_on_the_near_atoms": 0.68, "largest_shares": {"Si19": 0.26, "Si23": 0.19}}, {"eV": 0.35, "spin": "up", "filling": 0.0, "share_on_the_near_atoms": 0.67, "largest_shares": {"Si19": 0.28, "Si23": 0.17, "Si22": 0.06, "Si1": 0.05}}, {"eV": 0.95, "spin": "down", "filling": 0.0, "share_on_the_near_atoms": 0.59, "largest_shares": {"Si23": 0.22, "Si19": 0.16, "Si8": 0.04, "Si22": 0.04}}], "included_correction_for_periodic_images_eV": 0.06, "near_atoms_angstrom": {"O227": [0.11, 0.87, -0.97], "Si13": [0.08, 2.1, 0.21], "Si23": [-2.03, -1.27, 0.87], "Si19": [2.3, -1.29, 0.84], "Si168": [0.38, 0.84, -2.62], "O254": [-0.11, -0.48, -3.41], "Si25": [0.07, 2.03, 2.82], "O272": [1.95, 0.87, -2.93], "Si8": [-3.79, -0.04, -0.08], "Si6": [-1.91, 3.31, -0.24], "Si12": [-1.82, -3.41, -0.02], "Si2": [2.16, 3.21, 0.0], "Si35": [-1.87, -1.2, 3.18], "Si31": [2.03, -1.2, 3.16], "Si9": [1.98, -3.42, -0.02], "Si1": [3.99, 0.15, 0.09], "O262": [-1.71, -3.27, -1.65]}}, "change of HSE06's formation energy in a cell of twice the area, eV": -0.05, "higher_forms_without_the_electronic_search": {"HSE06": [{"eV_higher": 0.65, "net_spin_moment_mu_B": 1, "new_bonds_angstrom": {"Si13–O227": 1.69, "Si23–O227": 1.7}, "broken_bonds_angstrom": {"Si168–O227": 4.26}}], "r²SCAN": [{"eV_higher": 0.21, "net_spin_moment_mu_B": 1, "new_bonds_angstrom": {"Si19–O227": 1.71, "Si23–O227": 1.71}, "broken_bonds_angstrom": {"Si168–O227": 4.47}}]}}, {"charge": "0", "formation_energy_eV": {"HSE06": 3.48, "HISS": 3.89, "r²SCAN": 3.28}, "in_HSE06": {"net_spin_moment_mu_B": 0, "atoms": [{"atom": "O227", "bonds_angstrom": {"Si168": 1.648, "Si13": 1.706}, "bond_angles_degrees": [139.7], "iao_charge": -0.91, "iao_charge_in_the_clean_stack": -0.91}, {"atom": "Si13", "bonds_angstrom": {"O227": 1.706, "Si2": 2.366, "Si6": 2.374, "Si25": 2.613}, "bond_angles_degrees": [95.4, 101.1, 102.7, 103.3, 118.9, 137.2], "iao_charge": 0.47, "iao_charge_in_the_clean_stack": -0.16}, {"atom": "Si23", "bonds_angstrom": {"Si35": 2.335, "Si12": 2.345, "Si8": 2.436}, "bond_angles_degrees": [103.9, 106.5, 108.1], "iao_charge": -0.11, "iao_charge_in_the_clean_stack": -0.12}, {"atom": "Si19", "bonds_angstrom": {"Si9": 2.337, "Si31": 2.346, "Si1": 2.441}, "bond_angles_degrees": [104.6, 108.1, 111.9], "iao_charge": -0.05, "iao_charge_in_the_clean_stack": -0.11}], "distances_across_the_defect_angstrom": {"O227–Si13": 1.71, "O227–Si23": 3.34, "O227–Si19": 3.35, "Si23–Si19": 3.53, "Si13–Si23": 3.73, "Si13–Si19": 3.78}, "new_bonds_angstrom": {"Si13–O227": 1.71}, "largest_move_of_a_host_atom_angstrom": {"within 5 Å": 1.1, "beyond": 0.73}, "localised_orbitals": [{"eV": 0.95, "spin": "both", "filling": 0.0, "share_on_the_near_atoms": 0.7, "largest_shares": {"Si19": 0.24, "Si23": 0.21, "Si8": 0.06, "Si1": 0.06}}], "included_correction_for_periodic_images_eV": 0.0, "near_atoms_angstrom": {"O227": [0.12, 0.96, -1.08], "Si13": [0.08, 2.09, 0.2], "Si23": [-1.64, -1.16, 0.81], "Si19": [1.89, -1.18, 0.79], "Si168": [0.39, 0.91, -2.7], "Si25": [0.07, 2.03, 2.82], "O254": [-0.11, -0.43, -3.47], "Si8": [-3.65, -0.09, -0.04], "O272": [1.96, 0.93, -3.03], "Si12": [-1.8, -3.36, 0.01], "Si6": [-1.91, 3.3, -0.24], "Si35": [-1.85, -1.22, 3.14], "Si2": [2.16, 3.2, 0.02], "Si1": [3.87, 0.08, 0.11], "Si9": [1.96, -3.39, 0.04], "Si31": [2.0, -1.21, 3.14], "O262": [-1.7, -3.25, -1.63]}}, "change of HSE06's formation energy in a cell of twice the area, eV": -0.18, "higher_forms_without_the_electronic_search": {"r²SCAN": [{"eV_higher": 0.18, "net_spin_moment_mu_B": 0, "new_bonds_angstrom": {"Si23–O227": 1.7}}, {"eV_higher": 0.43, "net_spin_moment_mu_B": 0, "new_bonds_angstrom": {"Si19–O227": 1.71}}, {"eV_higher": 0.57, "net_spin_moment_mu_B": 0, "new_bonds_angstrom": {"Si13–Si19": 2.45, "Si13–Si23": 2.58, "Si13–O227": 1.7}, "broken_bonds_angstrom": {"Si2–Si13": 2.69, "Si6–Si13": 3.7, "Si13–Si25": 2.89}}, {"eV_higher": 1.37, "net_spin_moment_mu_B": 0, "new_bonds_angstrom": {"Si13–Si19": 2.4, "Si13–Si168": 2.42, "Si13–O227": 1.65, "Si23–O227": 1.67}, "broken_bonds_angstrom": {"Si6–Si13": 3.98, "Si13–Si25": 3.71, "Si168–O227": 3.34}}, {"eV_higher": 1.67, "net_spin_moment_mu_B": 0, "new_bonds_angstrom": {"Si13–O227": 1.69, "Si23–O227": 1.69}, "broken_bonds_angstrom": {"Si168–O227": 4.04}}]}}, {"charge": "−1", "formation_energy_eV": {"HSE06": 4.37, "HISS": 5.0, "r²SCAN": 3.94}, "in_HSE06": {"net_spin_moment_mu_B": 1, "atoms": [{"atom": "O227", "bonds_angstrom": {"Si168": 1.634, "Si13": 1.704}, "bond_angles_degrees": [143.4], "iao_charge": -0.91, "iao_charge_in_the_clean_stack": -0.91}, {"atom": "Si13", "bonds_angstrom": {"O227": 1.704, "Si2": 2.372, "Si6": 2.378, "Si25": 2.607}, "bond_angles_degrees": [94.6, 100.3, 101.1, 102.8, 116.9, 142.4], "iao_charge": 0.48, "iao_charge_in_the_clean_stack": -0.16}, {"atom": "Si23", "bonds_angstrom": {"Si35": 2.338, "Si12": 2.353, "Si8": 2.386}, "bond_angles_degrees": [102.1, 104.2, 105.4], "iao_charge": -0.22, "iao_charge_in_the_clean_stack": -0.12}, {"atom": "Si19", "bonds_angstrom": {"Si31": 2.346, "Si9": 2.354, "Si1": 2.396}, "bond_angles_degrees": [103.7, 104.0, 109.4], "iao_charge": -0.18, "iao_charge_in_the_clean_stack": -0.11}], "distances_across_the_defect_angstrom": {"O227–Si13": 1.7, "O227–Si23": 3.29, "O227–Si19": 3.3, "Si23–Si19": 3.5, "Si13–Si23": 3.57, "Si13–Si19": 3.6}, "new_bonds_angstrom": {"Si13–O227": 1.7}, "largest_move_of_a_host_atom_angstrom": {"within 5 Å": 1.08, "beyond": 0.69}, "hirshfeld_spins": {"Si19": 0.3, "Si23": 0.23, "Si1": 0.07, "Si8": 0.07}, "hyperfine_couplings_MHz": [{"atom": "Si19", "isotope": "Si-29", "isotropic": -365.3, "principal_values": [-433.0, -332.3, -330.6]}, {"atom": "Si23", "isotope": "Si-29", "isotropic": -331.9, "principal_values": [-381.4, -307.7, -306.7]}, {"atom": "Si22", "isotope": "Si-29", "isotropic": -47.2, "principal_values": [-56.3, -44.7, -40.5]}, {"atom": "Si8", "isotope": "Si-29", "isotropic": -43.8, "principal_values": [-54.3, -40.7, -36.3]}], "localised_orbitals": [{"eV": 0.23, "spin": "down", "filling": 1.0, "share_on_the_near_atoms": 0.56, "largest_shares": {"Si23": 0.19, "Si19": 0.12, "Si12": 0.04, "Si22": 0.03}}, {"eV": 0.84, "spin": "up", "filling": 1.0, "share_on_the_near_atoms": 0.7, "largest_shares": {"Si19": 0.22, "Si23": 0.21, "Si8": 0.07, "Si1": 0.06}}, {"eV": 1.7, "spin": "down", "filling": 0.0, "share_on_the_near_atoms": 0.59, "largest_shares": {"Si19": 0.19, "Si23": 0.15, "Si1": 0.06, "Si8": 0.06}}], "included_correction_for_periodic_images_eV": 0.06, "near_atoms_angstrom": {"O227": [0.1, 0.97, -1.13], "Si13": [0.08, 2.01, 0.22], "Si23": [-1.63, -1.08, 0.77], "Si19": [1.87, -1.07, 0.77], "Si168": [0.41, 0.91, -2.74], "Si25": [0.07, 2.01, 2.83], "O254": [-0.1, -0.44, -3.51], "Si8": [-3.68, -0.13, -0.01], "O272": [1.97, 0.92, -3.06], "Si12": [-1.8, -3.31, 0.03], "Si6": [-1.9, 3.27, -0.22], "Si35": [-1.87, -1.22, 3.09], "Si2": [2.14, 3.16, 0.04], "Si9": [1.97, -3.31, 0.07], "Si31": [2.01, -1.21, 3.1], "Si1": [3.89, 0.05, 0.13], "O262": [-1.7, -3.24, -1.62]}}, "change of HSE06's formation energy in a cell of twice the area, eV": -0.03, "higher_forms_without_the_electronic_search": {"r²SCAN": [{"eV_higher": 0.31, "net_spin_moment_mu_B": 1, "new_bonds_angstrom": {"Si6–Si25": 2.53, "Si13–O193": 1.68, "Si13–O227": 1.66}, "broken_bonds_angstrom": {"Si6–O193": 3.2, "Si13–Si25": 3.96}}, {"eV_higher": 0.49, "net_spin_moment_mu_B": 1, "new_bonds_angstrom": {"Si19–O227": 1.71}}, {"eV_higher": 0.98, "net_spin_moment_mu_B": 1, "new_bonds_angstrom": {"Si13–Si168": 2.47, "Si13–O227": 1.68, "Si23–O227": 1.67}, "broken_bonds_angstrom": {"Si13–Si25": 3.32, "Si168–O227": 3.34}}, {"eV_higher": 1.23, "net_spin_moment_mu_B": 1, "new_bonds_angstrom": {"Si13–Si19": 2.41, "Si13–Si168": 2.43, "Si13–O227": 1.65, "Si23–O227": 1.66}, "broken_bonds_angstrom": {"Si6–Si13": 3.71, "Si13–Si25": 3.63, "Si168–O227": 3.33}}]}}, {"charge": "−2", "formation_energy_eV": {"HSE06": 5.71, "HISS": 6.8, "r²SCAN": 5.05}, "in_HSE06": {"net_spin_moment_mu_B": 0, "atoms": [{"atom": "O227", "bonds_angstrom": {"Si168": 1.599, "Si13": 1.721}, "bond_angles_degrees": [154.1], "iao_charge": -0.94, "iao_charge_in_the_clean_stack": -0.91}, {"atom": "Si13", "bonds_angstrom": {"O227": 1.721, "Si2": 2.502, "Si6": 2.552}, "bond_angles_degrees": [93.2, 93.7, 99.2], "iao_charge": 0.45, "iao_charge_in_the_clean_stack": -0.16}, {"atom": "Si23", "bonds_angstrom": {"Si8": 2.347, "Si35": 2.356, "Si12": 2.421}, "bond_angles_degrees": [100.2, 100.6, 106.3], "iao_charge": -0.23, "iao_charge_in_the_clean_stack": -0.12}, {"atom": "Si19", "bonds_angstrom": {"Si1": 2.361, "Si31": 2.363, "Si9": 2.44}, "bond_angles_degrees": [98.2, 104.6, 105.2], "iao_charge": -0.15, "iao_charge_in_the_clean_stack": -0.11}, {"atom": "Si25", "bonds_angstrom": {"Si43": 2.367, "Si37": 2.369, "Si42": 2.405}, "bond_angles_degrees": [100.7, 101.7, 104.3], "iao_charge": -0.15, "iao_charge_in_the_clean_stack": 0.0}], "distances_across_the_defect_angstrom": {"O227–Si13": 1.72, "Si13–Si19": 2.73, "Si13–Si23": 2.84, "O227–Si19": 3.18, "O227–Si23": 3.21, "Si23–Si19": 3.53}, "new_bonds_angstrom": {"Si13–O227": 1.72}, "broken_bonds_angstrom": {"Si13–Si25": 2.77}, "largest_move_of_a_host_atom_angstrom": {"within 5 Å": 1.08, "beyond": 0.38}, "localised_orbitals": [{"eV": 1.14, "spin": "both", "filling": 1.0, "share_on_the_near_atoms": 0.67, "largest_shares": {"Si23": 0.18, "Si19": 0.13, "Si2": 0.07, "Si13": 0.06}}], "included_correction_for_periodic_images_eV": 0.23, "near_atoms_angstrom": {"Si13": [0.09, 1.27, 0.24], "O227": [0.07, 0.72, -1.39], "Si23": [-1.7, -0.87, 0.76], "Si19": [1.83, -0.77, 0.8], "Si168": [0.44, 0.81, -2.94], "Si6": [-1.72, 3.02, -0.16], "Si2": [1.96, 2.93, 0.07], "Si25": [0.07, 2.06, 2.89], "Si9": [1.89, -3.11, 0.11], "Si12": [-1.8, -3.17, 0.04], "Si8": [-3.79, -0.11, 0.02], "Si35": [-1.88, -1.13, 3.09], "O254": [-0.09, -0.49, -3.77], "Si31": [1.99, -1.1, 3.13], "O272": [2.03, 0.83, -3.21], "Si1": [3.93, 0.1, 0.14], "O262": [-1.68, -3.19, -1.63], "Si43": [-1.82, 1.07, 3.91], "Si37": [1.92, 1.08, 4.0], "Si42": [0.07, 4.25, 3.88]}}, "change of HSE06's formation energy in a cell of twice the area, eV": -0.04, "higher_forms_without_the_electronic_search": {"r²SCAN": [{"eV_higher": 0.29, "net_spin_moment_mu_B": 0, "new_bonds_angstrom": {"Si6–Si25": 2.53, "Si13–O193": 1.68, "Si13–O227": 1.67}, "broken_bonds_angstrom": {"Si6–O193": 3.21, "Si13–Si25": 3.95}}, {"eV_higher": 0.41, "net_spin_moment_mu_B": 0, "new_bonds_angstrom": {"Si23–O227": 1.73}, "broken_bonds_angstrom": {"Si23–Si35": 2.77}}, {"eV_higher": 0.48, "net_spin_moment_mu_B": 0, "new_bonds_angstrom": {"Si19–O227": 1.73}, "broken_bonds_angstrom": {"Si19–Si31": 2.8}}, {"eV_higher": 0.61, "net_spin_moment_mu_B": 0, "new_bonds_angstrom": {"Si6–O227": 1.62, "Si13–Si19": 2.56, "Si13–Si168": 2.43, "Si13–O227": 1.69}, "broken_bonds_angstrom": {"Si6–Si13": 3.29, "Si13–Si25": 3.48, "Si168–O227": 3.16}}, {"eV_higher": 1.04, "net_spin_moment_mu_B": 0, "new_bonds_angstrom": {"Si13–Si168": 2.46, "Si13–O227": 1.66, "Si23–O227": 1.65}, "broken_bonds_angstrom": {"Si13–Si25": 3.33, "Si168–O227": 3.35}}]}}], "charges_tried_and_not_held": {"r²SCAN": {"−3": "an electron lay in the stack's own empty states, wholly or in part", "−4": "an electron lay in the stack's own empty states, wholly or in part"}}, "agreement_of_the_functionals": {"formation_energies_of_one_sign": "5 of 5"}, "run_times": ["r²SCAN relaxation in our DFT code, 32 runs (272 to 273 atoms): 68 to 865 s each on 16 vCPUs (AMD EPYC, Intel Xeon, Intel Xeon 6975P-C).", "search of the defect's forms with the learned potential PET-MAD, 2 runs (272 atoms): 261 to 348 s each on 16 vCPUs (Intel Xeon).", "r²SCAN single point with a search for lower states in our DFT code (273 atoms): 159 s on 16 vCPUs (AMD EPYC).", "r²SCAN rough single points on the proposed forms in our DFT code, 6 runs (272 atoms): 74 to 146 s each on 16 vCPUs (AMD EPYC 9755, Intel Xeon 6975P-C).", "r²SCAN relaxation in our DFT code, 37 runs (272 to 273 atoms): 12 to 34 s each on one H100.", "relaxations with a learned potential, and not DFT, 10 runs (272 atoms): 8 to 15 s each on one shared H100.", "r²SCAN single point with a search for lower states in our DFT code, 5 runs (272 atoms): 14 to 29 s each on one H100.", "HSE06 relaxation in our DFT code (273 atoms): 340 s on 16 vCPUs (AMD EPYC).", "HSE06 single point with a search for lower states in our DFT code (273 atoms): 35 s on one H200.", "HSE06 relaxation in our DFT code, 14 runs (272 to 545 atoms): 17 to 96 s each on one H100.", "HSE06 single point with a search for lower states in our DFT code, 11 runs (272 atoms): 34 to 71 s each on one H100.", "HISS single point with a search for lower states in our DFT code, 5 runs (272 atoms): 49 to 97 s each on one H100.", "HISS single point with a search for lower states in our DFT code (273 atoms): 85 s on one H200.", "TASK single point with a search for lower states in our DFT code, 5 runs (272 atoms): 12 to 29 s each on one H100.", "TASK single point with a search for lower states in our DFT code (273 atoms): 125 s on 16 vCPUs (AMD EPYC).", "HSE06 relaxation in our DFT code (546 atoms): 43 s on one H200."]}